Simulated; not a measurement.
{"formula": "KCu2TaSe4", "space_group": "Ama2", "property": "effective masses", "method": {"name": "r²SCAN+rVV10 without spin–orbit coupling or phonons, as the bare bands' conductivity masses, averaged over each edge's carriers at 300 K", "program": "The DFT code and BoltzTraP2 26.3.1", "known_error": "In our tests against HSE06 with spin–orbit coupling, r²SCAN's mean masses were 8% off for the electrons of 12 semiconductors and 13% off for the holes of nine, which were mostly too light."}, "notes": ["A carrier's mass is the harmonic mean over directions.", "The distance to the next band is the least at one k-point, among the states within 0.1 eV of the edge.", "Coordinates of k are in the reciprocal axes of the conventional cell.", "The remaining notes are on the crystal's structure and ground state.", "r²SCAN+rVV10 puts Cu's and Ag's filled d levels too high, so such a compound's gap is typically 0.6 to 1.1 eV too narrow, and can close."], "values": {"electron_mass_mₑ": 1.6, "electron_masses_by_direction_mₑ": {"along a": 0.77, "along c": 2.0, "along b": 14}, "electron_density_of_states_mass_mₑ": 2.9, "effective_density_of_conduction_states_at_300_K_per_cm3": 1.3e+20, "conduction_bottom_at": "near k = (0, 0, 0.44)", "distance_to_the_next_conduction_band_eV": 0.0, "hole_mass_mₑ": 1.2, "hole_masses_by_direction_mₑ": {"along a": 0.59, "along b": 2.3, "along c": 2.6}, "hole_density_of_states_mass_mₑ": 1.9, "effective_density_of_valence_states_at_300_K_per_cm3": 6.7e+19, "valence_top_at": "zone-boundary point k = (0, 1, 0)", "distance_to_the_next_valence_band_eV": 0.01}, "structure": {"cell": {"a": 7.635, "b": 18.838, "c": 5.633}, "sites": [["K", "4b", 0.25, 0.1825, 0], ["Cu", "4a", 0, 0, 0.2606], ["Cu", "4b", 0.25, 0.3926, 0.243], ["Ta", "4b", 0.25, 0.3902, 0.743], ["Se", "4b", 0.25, 0.2871, 0.492], ["Se", "4b", 0.25, 0.4972, 0.4941], ["Se", "8c", 0.0084, 0.1081, 0.4924]], "relaxed_in": "r²SCAN+rVV10", "starting_structure": "a measured one from the Crystallography Open Database"}, "ground_state": {"method": "r²SCAN+rVV10", "program": "dft", "energy_above_hull_meV_per_atom": 0, "magnetic_order": "none"}, "run_times": {"this_property": ["r²SCAN+rVV10 single point with band energies, 6 runs (16 atoms, 24 k-points): from 20 s (bands at 34 k-points) to 90 s (bands at 320 k-points) on 16 vCPUs (AMD EPYC), summing to 5.5 min.", "r²SCAN+rVV10 single point with band energies (16 atoms, 24 k-points, bands at 1 k-point): 22 s on 4 vCPUs (AMD EPYC).", "BoltzTraP2, band interpolation and Boltzmann transport (16 atoms, 9 bands, 485 irreducible k-points): 14 s on 4 vCPUs (Intel Xeon).", "Together these used 91 vCPU-minutes."]}}